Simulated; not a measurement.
{"formula": "TiCo3B2", "space_group": "P6/mmm", "property": "optical response and colour of a metal", "method": {"name": "r²SCAN", "program": "dft", "known_error": "In our tests on 21 metals, its reflectance near 633 nm missed the measured one by 4 percentage points in the median, but by 19 to 28 in copper, TiN and AuAl₂, and in an earlier test by 38 in VN."}, "notes": ["The spectrum is that of independent particles, without local fields or spin–orbit coupling. The free electrons' damping isn't calculated, but taken as 0.1 eV. The transitions between bands are smeared by 0.1 eV, and their lifetimes, which would smooth peaks and dips, are left out.", "A reflectance is a flat surface's at normal incidence, and the colour is that of its mirror reflection in daylight. They and ε are means over polarisations. The film is free-standing and has that mean ε, and the sunlight is AM1.5G. The sphere is far smaller than the wavelength, and a value for a range is a mean over photon energy.", "These are the figures of the magnetic order that is given, and can change much with that order. The plasma energy and colour can be far off if the moments are false. Its magnetic order, with its orbitals, has less symmetry than the structure, and so adds to any difference between polarisations. Domains, or warmth, would average that part out.", "The lowest plasmon is taken as the first energy at which ε₁ rises through zero with an ε₂ under 2, or under 5 if that zero is sharp. The strongest peak of energy loss can lie far higher. Over 8 eV ε₁ often grazes zero, so the plasmon can be many eV wide, and another zero could have counted. Its energy hasn't been tested against measurement.", "The remaining notes are on the crystal's structure and ground state.", "r²SCAN puts the magnetic metals Cr, Fe and Co too low in energy beside many of their compounds, so one that has been made can seem unstable, most of all where that element is among its competing phases.", "r²SCAN can give a metal moments that are too large, or that the real one lacks, and can choose the wrong order."], "caution": "The crystal's structure or ground state is in some doubt; see the notes after the results.", "structure": {"cell": {"a": 4.797, "c": 2.892}, "sites": [["Ti", "1a", 0, 0, 0], ["Co", "3g", 0.5, 0, 0.5], ["B", "2c", "1/3", "2/3", 0]], "relaxed_in": "r²SCAN", "starting_structure": "a calculated one from the Alexandria database"}, "values": {"unscreened_plasma_energy_of_free_electrons_eV": 4.02, "least_unscreened_plasma_energy_over_polarisations_eV": 2.41, "polarisation_of_plasmon_and_onset": "along c", "lowest_plasmon_eV": 17.2, "interband_onset_eV": null, "reflectance_percent": {"450 nm": 53, "550 nm": 55, "633 nm": 59, "650 nm": 59}, "permittivity_at_633_nm": {"ε1": -2.9, "ε2": 23}, "interband_ε2": {"0.5 eV": 72, "0.75 eV": 46, "1 eV": 29, "1.25 eV": 32, "1.5 eV": 33, "2 eV": 22, "3 eV": 15, "5 eV": 6.7}, "plasmonic_quality_−ε1/ε2_at_633_nm": 0.13, "colour_CIELAB": {"L*": 79, "a*": 1, "b*": 3, "C*": 3}, "sunlight_absorbed_by_an_opaque_piece_percent": 39, "daylight_through_a_10_nm_film_percent": 22, "width_of_hyperbolic_range_eV": 0.0, "absorption_of_a_small_sphere_in_water_um2_per_um3": {"400 to 700 nm": 14, "700 to 1350 nm": 3.8}, "mean_interband_ε2_from_800_to_2500_nm": 38}, "ground_state": {"method": "r²SCAN", "program": "dft", "energy_above_hull_meV_per_atom": 189, "magnetic_order": "antiferromagnetic", "kind_of_order_is_decided_in_this_method": false}, "notes_on_the_results": {"notes": ["The free electrons' plasma energy is 4.02 eV (2.5 across c and 6.0 along c). The plasmon is given for light polarised along c, where the crystal conducts best. That polarisation's ε₁ first rises through zero at 2.65 eV, but with an ε₂ of 14 that is too damped to count as a plasmon. The lowest zero that is sharp, or has little loss, is the plasmon at 17.20 eV.", "Up to 8 eV, the mean ε₂ of the transitions between bands has a local peak of 8.9 at 6.0 eV. For light polarised along c, the ε₂ of the transitions between bands is already over 1 at 0.3 eV, the lowest energy that is looked at, so no onset is given. A clear window, in which it stays under 1 just above the plasmon, is looked for only where the plasmon lies under 5 eV.", "At 633 nm, depending on the polarisation, it reflects 58% across c and 61% along c, a contrast of 3 points.", "The absorption of a small sphere of it in water has no strong, clear peak between 0.5 and 5 eV, but rises to 74 μm² per μm³ by 5 eV. The sphere's plasmon needs ε₁ near −3.5 and a small ε₂.", "From 0.42 eV to 1.66 eV, ε₁ is negative for one polarisation and positive for another, and that is the widest of several such stretches. But to count as hyperbolic it has to be larger in size than ε₂ in both, and no such range is 0.05 eV wide. Within that stretch it comes nearest at 0.96 eV, where ε is 21 + 33i across c and −61 + 28i along c.", "The remaining notes are on the crystal's structure and ground state.", "Another structure of this formula, one built by analogy in space group R-3m, lies 65 meV per atom below the crystal.", "The magnetic order is undecided, since the lowest states are too close to rank with confidence.", "In its magnetic order, a distortion shifts atoms by up to 0.01 Å, which is averaged out in the structure that is given."]}, "run_times": {"this_property": ["r²SCAN single point with independent-particle optics (12 atoms, 918 k-points, 152 bands, k·p interpolation between the k-points, spin-polarised): 2.6 min on 16 vCPUs (Intel Xeon)."]}}